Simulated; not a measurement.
{"formula": "SrAg4In", "space_group": "F-43m", "property": "electric field gradients and quadrupole couplings", "method": {"name": "r²SCAN", "program": "dft", "known_error": "In our tests on 74 crystals, 83 quadrupole couplings of various elements lay typically 10% from the measured ones, and within 25% four times in five, though small ones can be far off."}, "notes": ["The gradients are for atoms at rest. Vzz is the tensor's principal value of largest size.", "Spin–orbit coupling is left out, which can move the gradients at and beside In. In our tests it moved some heavy elements' by next to nothing, and Bi's in Bi₂Se₃ by over half."], "values": {"sites": {"Sr": {"Vzz_1e21_V_per_m2": 0.0}, "Ag": {"Vzz_1e21_V_per_m2": -8.32, "asymmetry": 0.0, "Vzz_axis": "along ⟨111⟩"}, "In": {"Vzz_1e21_V_per_m2": 0.0}}}, "structure": {"cell": {"a": 8.012}, "sites": [["Sr", "4a", 0, 0, 0], ["Ag", "16e", 0.6244, 0.6244, 0.6244], ["In", "4c", 0.25, 0.25, 0.25]], "relaxed_in": "r²SCAN", "starting_structure": "a calculated one from the Alexandria database"}, "ground_state": {"method": "r²SCAN", "program": "dft", "energy_above_hull_meV_per_atom": 25, "magnetic_order": "none"}, "notes_on_the_results": {"notes": ["Among the atoms of Ag, Vzz lies along 4 different directions.", "By Löwdin's projections, Ag's d orbitals hold 9.84 electrons, and dxy + dx²−y² − (dxz + dyz)/2 − dz² is 0.00, with z along the axis of Vzz. These counts move charge from anions to cations, so they compare only between sites with like neighbours, and to about 0.03 electron. A positive imbalance makes Vzz more positive, but uneven p orbitals, which aren't counted, often outweigh it."]}, "run_times": {"this_property": ["r²SCAN single point with electric field gradients, 2 runs (6 atoms): 9 s (11×11×11 k-mesh) and 16 s (15×15×15 k-mesh) on 4 vCPUs (AMD EPYC).", "r²SCAN single point (6 atoms, 9×9×9 k-mesh): 11 s on 4 vCPUs (AMD EPYC).", "Together these used 2.4 vCPU-minutes."]}}